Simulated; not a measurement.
{"film": "amorphous InGaZnO₄ of low density (4.75 g/cm³)", "defect": "one added H", "method": "Plane-wave PAW DFT in VASP 6.6.1, with the potentials In_d, Ga_d_GW, Zn, O and H, at 450 eV, in a periodic amorphous cell of about 72 metal atoms, made self-consistent at the one k-point (¼, ¼, ¼). Each run begins with a rough one in PBEsol, which in a charged cell gives a BRMIX warning, as it starts from neutral atoms. Every run is a single point at a structure that r²SCAN relaxed in our DFT code, in a cell that a learned potential had quenched. A defect's structure is a minimum from a search about one site. It needn't be the lowest there, nor its charge the stable one. The cell has one defect for about 100 O, and a uniform background cancels any charge. Its O are matched to the perfect film's by the least movement, which also names any vacant site, and a distance from the defect is from the nearest of that site and its H. r²SCAN and LAK are meta-GGAs, and HSE06 is a screened hybrid. A shift is a core electron's binding energy, as XPS sees it, less its element's mean in the perfect cell. An initial-state shift has no hole, and is that of the depth of r²SCAN's 1s level, for the metals too. A shift with the hole comes from the cost in total energy of taking an electron from one atom's O 1s, In 3d, Ga 2p or Zn 2p shell and out of the cell, while the valence electrons relax, without spin, and the atoms and the other core electrons are held. That cost less the 1s level's depth is set against its mean over eight O, or two atoms of that metal, drawn at random from the perfect cell, and the difference is added to the initial-state shift. A defect's cell is aligned with the perfect one on the levels of the half of the atoms that lie furthest from the defect. The atoms described are any hydroxyl's O, the nearest metal to any H on metal and, where electrons are trapped, the nearby metal or pair of metals whose spheres gain most s electrons in r²SCAN. Beside an H, those must also match the metals that hold the electrons in our DFT code. If that leaves no O or no metal, the most changed one is added, which is that within 4 Å whose 1s level the defect moves most, up or down. In, Ga and Zn count as bonded to O within 2.65, 2.35 and 2.5 Å, and to H within 2.45, 2.2 and 2.25, and H to O within 1.3.", "film's_making": "The film is modelled by 8 cubic, periodic and stoichiometric cells of 168 atoms, with no surface and no hydrogen of their own. A learned potential cooled each from a melt, at 10 K/ps from 1,900 to 700 K, in a swollen box that it then released, which left it less dense, with wider voids. r²SCAN relaxed the cells to zero pressure, though a cube keeps a shear stress of about 1 GPa, and aged them: it put a vacancy (neutral, and +2) or a proton at each O, or a hydride beside each metal atom, relaxed, undid that and relaxed again, and kept any form that was over 0.04 eV lower with no O–O or metal–metal bond. A wider search can still find lower ones. A sputtered or ALD film isn't made so, and its structure may differ.", "known_errors": "An initial-state shift can have the wrong sign beside a defect: in our first 450 or so defects, r²SCAN's hole added 0.4 to 1.0 eV at a hydroxyl, and took 0.3 to 1.0 eV from a metal with trapped electrons, 0.2 ± 0.1 from a hydride's metal and 0.1 ± 0.2 from an O beside a vacancy. Beside a charged defect that was alone, with no free carriers, the shifts would be roughly 0.2 eV higher for each positive charge and lower for each negative one, which can be 100% of them, and that isn't added. The few drawn atoms leave the zero of the shifts with a hole unsure by about 0.04 eV, or 8% of a shift of 0.5 eV. In five defects' cells, a cutoff of 600 eV or four k-points moved r²SCAN's shifts by at most 0.01 eV, or 2% of their mean size. Between gases, such shifts were within about 5% of those of PySCF with all electrons, though each metal had only two or three gases. No larger cell was tried, and no second code has repeated a film.", "lab_check": "Against hydroxyls' measured O 1s shifts in eight crystalline hydroxides and oxyhydroxides, r²SCAN's were 14% (0.16 eV) off on average, mostly too small, which passes our bar of 25%. LAK's and HSE06's were 12% off. In amorphous InGaZnO₄, ZnGa₂O₄ and ZnAl₂O₄, seven separations of O 1s from a metal's line, less the same in that metal's own oxide, were 92% (0.23 eV) off in r²SCAN, which misses that bar, though the sources themselves scatter by 0.1 to 0.3 eV. The shifts of metal–metal bonds in GaSe and InSe had the right sign and were 33% too small, but are too few for a test. No shift at a vacancy or a hydride was checked.", "series": "XPS shifts: added H atoms in amorphous InGaZnO₄ of low density (4.75 g/cm³)", "cell": {"name": "cell 1, site 164", "atoms_with_no_defect": "In24 Ga24 Zn24 O96", "side_Å": 13.92, "film's_density_g/cm³": 4.75}, "charge": "−1", "hydrogen_is": "a hydroxyl", "atoms_within_4_Å_of_the_defect_or_described_below,_by_their_numbers_in_this_cell,_xyz_in_Å": "H 168: 0.00 0.00 0.00; O 86: -0.05 0.78 -0.58; Zn 61: 1.57 0.92 -1.75; Zn 64: 0.18 2.48 0.52; O 165: 0.81 -1.73 2.05; O 95: -0.45 1.68 2.24; O 164: -1.39 -1.45 -2.06; O 92: 2.85 -0.07 -0.66; Zn 54: 0.32 -1.44 -2.89; O 87: 2.23 2.53 0.85; O 146: 1.21 -2.89 -1.65; Ga 27: 3.33 1.08 0.67; In 5: -2.37 0.29 -2.73; Zn 69: 2.91 -2.03 -0.79; O 80: -3.38 0.88 -1.04; O 85: -1.48 3.29 -0.64; Zn 53: -0.82 -1.76 3.12; Ga 36: -2.07 1.19 2.83; O 125: 1.35 0.06 -3.46; Zn 57: -3.75 -0.33 0.43; Ga 28: -3.01 2.39 -0.09; In 23: 0.04 3.05 -2.44; Ga 40: 1.46 -3.36 1.48; Zn 70: -0.56 -3.83 -1.02", "about_this_form": ["Its H is bonded as at charge +1, and metals nearby trap the two further electrons. Except in Ga-rich films with no In, such forms nearly always lie over their site's form at +1 in HSE06, even with the Fermi level at the conduction edge."], "atoms": [{"line": "O 1s of atom 86", "is": "a hydroxyl's O", "neighbours_(and_how_many_O_each_metal_has)": "Zn at 2.00 Å (3 O), Zn at 2.04 Å (5 O); H at 0.968 Å", "from_the_defect_Å": 0.97, "in_the_perfect_film": "Zn at 1.86 Å (3 O), Zn at 1.93 Å (4 O), In at 2.00 Å (4 O)", "moved_from_there_Å": 1.8, "initial-state_shift_in_r²SCAN_eV": -0.29, "of_which_the_change_from_the_perfect_film_eV": -0.02, "shift_with_the_hole_eV": {"r²SCAN": 0.28, "LAK": 0.38, "HSE06": 0.19}}, {"line": "In 3d of atom 23", "is": "a metal with a share of the trapped electrons", "neighbours": "O at 2.15, 2.22 and 2.36 Å; nearest metal Zn at 2.72 Å", "from_the_defect_Å": 3.9, "in_the_perfect_film": "O at 2.00, 2.05, 2.08 and 2.08 Å; nearest metal Zn at 3.13 Å", "moved_from_there_Å": 0.59, "s_electrons_gained_in_r²SCAN": 0.24, "initial-state_shift_in_r²SCAN_eV": -0.09, "of_which_the_change_from_the_perfect_film_eV": -0.18, "shift_with_the_hole_eV": {"r²SCAN": -0.61, "LAK": -0.55, "HSE06": -0.68}}], "other_atoms_within_4_Å": {"columns": "the atom (and its neighbours), its distance from the defect in Å, its initial-state shift in r²SCAN, and the change in that from the perfect film, in eV", "rows": ["Zn 61 (3 O) 2.52 0.11 -0.13", "Zn 64 (5 O, was 4 O) 2.54 -0.60 -0.08", "O 165 (InGaZn) 2.80 -0.05 0.09", "O 95 (GaZn2) 2.83 -0.43 -0.22", "O 164 (InGaZn) 2.88 -0.44 -0.10", "O 92 (GaZn2) 2.93 -0.36 -0.37", "Zn 54 (4 O) 3.24 -0.52 -0.15", "O 87 (InGaZn) 3.48 -0.62 -0.02", "O 146 (GaZn3) 3.54 -0.26 -0.12", "Ga 27 (4 O) 3.56 -0.41 -0.12", "In 5 (5 O) 3.63 -0.14 -0.05", "Zn 69 (4 O) 3.63 -0.54 -0.02", "O 80 (InGaZn) 3.65 -0.17 -0.13", "O 85 (InGaZn2, was InGaZn) 3.66 -0.44 -0.35", "Zn 53 (4 O) 3.67 0.28 0.01", "Ga 36 (4 O) 3.70 -0.01 -0.15", "O 125 (InZn2) 3.71 -0.40 -0.33", "Zn 57 (4 O) 3.79 0.52 -0.01", "Ga 28 (4 O) 3.85 -0.21 -0.19", "Ga 40 (4 O) 3.95 -0.04 0.09", "Zn 70 (4 O) 4.00 0.01 -0.03"]}, "initial-state_shifts_in_r²SCAN_of_the_cell's_95_O_other_than_a_hydroxyl's": {"mean_change_from_the_perfect_film_of_the_9_within_4_Å_eV": -0.17, "greatest_eV": {"here": 1.16, "at_the_same_sites_in_the_perfect_film": 1.22}, "number_over_+0.8_eV": {"here": 5, "at_the_same_sites_in_the_perfect_film": 2}}, "rough_addition_to_the_shifts_beside_the_defect_if_it_were_alone,_with_no_background_or_free_carriers,_as_a_point_charge_in_the_film's_calculated_static_permittivity_eV": -0.31, "mean_seconds_for_one_hole_on_16_vCPUs,_with_the_last_two_starting_from_r²SCAN's_orbitals": {"the start in PBEsol": 270, "r²SCAN": 424, "LAK": 538, "HSE06": 2498}, "run_times": ["r²SCAN ground state, with core levels and field gradients, in VASP, 2 runs (168 to 169 atoms): 650 to 685 s each on 16 vCPUs (AMD EPYC).", "single points with a core hole in r²SCAN, then LAK, then HSE06, in VASP, 2 runs (169 atoms): 3,369 to 4,094 s each on 16 vCPUs (AMD EPYC, Intel Xeon).", "LAK ground state, with core levels and field gradients, in VASP (169 atoms): 676 s on 16 vCPUs (Intel Xeon).", "HSE06 ground state, with core levels and field gradients, in VASP (169 atoms): 4,146 s on 16 vCPUs (Intel Xeon)."]}